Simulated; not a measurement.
{"fragment": "SiH2I", "formula": "SiH2I", "covered_by": "Cl*, 8 in the cell, or 6.9 a nm²", "face": "NiSi(111)", "about": "Part of a network of reactions for the thermal atomic layer deposition of NiSi on itself. The slab was cut from the crystal at rev-vdW-DF2's lattice (a = 5.156, b = 3.364, c = 5.600 Å), and is 8.2 Å thick, with its lowest 57% of atoms held and Ni and Si outermost. In rev-vdW-DF2 it had the lowest surface energy, by only 1 to 3%, of 39 endings of 9 low-index faces that aren't polar, each in its smallest cell, at chemical potentials midway between those of the film's equilibria with its two neighbouring solids. In rev-vdW-DF2's tests of this slab with Cl, CO and an adatom, a finer k-mesh than the energies' moved an energy of adsorption by up to 0.01 eV (0.8%), a wider cell (where the site was the same) by 0.009 eV (0.7%), and more held layers by 0.03 eV (2.3%), where the percentages are of those energies' mean size.", "method": "Plane-wave PAW DFT in our DFT code. rev-vdW-DF2 made the structures and vibrations, from starts that learned potentials proposed, and r²SCAN+rVV10, optB88-vdW and RPBE are single points on those structures. optB88-vdW is close kin to rev-vdW-DF2, so their agreement shows little. RPBE has no dispersion, so it binds large fragments too weakly, to the slab and to each other. A star marks what is adsorbed. Energies are electronic, with no zero-point energy unless they say so. PET-MAD ran with D3 dispersion. The slab is Ni42Si48, with its lowest 51 atoms held, in a cell of 1.16 nm² by 25 Å, with a dipole correction. Its k-mesh is 2×2 shifted for structures and 3×3 shifted for energies, which are extrapolated from a Gaussian smearing of 0.2 eV. Each energy had a search for lower electronic states. rev-vdW-DF2's also tested for a magnet, and the other methods have spin only where it found one. In a bond or a structure the slab's atoms are marked (s) and the layer's (l), and z is from the slab's highest atom under the layer alone. Atoms count as bonded within 1.22 times the sum of their covalent radii plus 0.1 Å, and hollows of different stacking aren't told apart. Wavenumbers are with the slab held still, so by the reduced mass the stretch of a bond to one of its atoms is too low, by up to about half where that atom is much the lighter. The layer is held still too, so the stretch of a heavy atom's bond to one of its light atoms can be several times too low. The layer's copies are spectators, and whatever the equation names is added to them. Every structure has that same count, which stay whole on the slab but are arranged anew, and its energy is taken against the layer alone, as its own search arranged it, which needn't be the lowest way. What is added can squeeze the spectators into the rest of a small cell, which can cost more than on a wide face at this coverage. Only a metal atom that is added, bare or in a complex, may bond to spectators, and not if one of its ligands is their like. Any other bond to one counts as another species, and so as another step. Whether such a layer would form, or last at a process's temperature, isn't tested here.", "the_layer_alone_in_rev-vdW-DF2": {"copies_by_their_bonds": {"Cl to 1 Si": 6, "Cl to 1 Ni and 1 Si": 2}}, "known_errors": ["Against 9 binding energies of H, O and small molecules on Ru, Rh and Ir, derived from measurements, the mean absolute error was 0.33 eV (29% of the mean size) in rev-vdW-DF2, 0.49 (43%) in r²SCAN+rVV10, 0.33 (29%) in optB88-vdW and 0.29 (25%) in RPBE. In rev-vdW-DF2, all of them were too strong. RPBE's error is mostly that of NH₃ and two alkanes, which it binds too weakly or not at all. In rev-vdW-DF2, 7 differences between them of over 0.2 eV (0.61 on average) were 25% off, and 100% had the right sign. So rev-vdW-DF2 missed our pass mark (0.2 eV and 25%, with differences under 50% off and 85% right in sign). Trends between faces are barely tested. No measured case had a halogen, a precursor or a large ligand, or was on Mo or a compound.", "That check is of clean faces. Among spectators only two values were checked, water's binding among O on Ru and CO's barrier to burning among O on Rh (with 0.44 of a layer, against the measured 0.5), and the mean absolute error was 0.18 eV (20% of the mean size) in rev-vdW-DF2, 0.33 (37%) in r²SCAN+rVV10, 0.18 (21%) in optB88-vdW and 0.27 (30%) in RPBE. These are too few for a pass.", "A lower arrangement may exist. A fragment that is no step's reactant has seldom had such a start.", "Of 161 random states and tops on covered faces, a search twice as long from another seed found one lower by over 0.1 eV for 29 (18%), by 1.12 eV at most, and only a higher one for 25. It found one for 1 of the 2 that had none.", "In 14 random cases with no spin in the narrower cells, VASP's r²SCAN+rVV10 gave the saddles' heights over their two ends within 0.008 eV of this program's on average (1.0% of their mean size), and 0.04 eV at worst."], "search": "The learned potential PET-MAD relaxed 62 starts, and then 48 changes to the lowest. Some were set aside, as it bonded to a spectator (9 starts); a spectator rose out of contact with the slab (5 starts). Another learned potential relaxed the lowest again. DFT relaxed 5 of the proposed structures.", "reaction": "SiH4(g) + HI(g) → SiH2I* + 1.5 H2(g)", "its_energy_eV": {"covered": {"rev-vdW-DF2": -1.11, "r²SCAN+rVV10": -1.29, "optB88-vdW": -1.08, "RPBE": -0.03, "range": "1.26 eV, 144% of their mean size (0.21 eV without RPBE)", "signs": "too near zero to tell"}, "clean": {"rev-vdW-DF2": -1.83, "r²SCAN+rVV10": -1.95, "optB88-vdW": -1.88, "RPBE": -1.16}}, "rise_from_the_clean_face_eV": {"rev-vdW-DF2": 0.72, "r²SCAN+rVV10": 0.67, "optB88-vdW": 0.8, "RPBE": 1.14, "range": "0.47 eV, 56% of their mean size (0.13 eV without RPBE)", "signs": "agree"}, "in_rev-vdW-DF2": {"bonded": "Si to 1 Ni and 1 Si; H to 1 Ni", "bonded_on_the_clean_face": "Si to 1 Si", "bonds_to_the_slab_Å": {"Si1–Si(s)": [2.34], "Si1–Ni(s)": [2.43], "H3–Ni(s)": [1.62]}, "own_bonds_Å": {"Si1–H2": 1.49, "Si1–H3": 1.61, "Si1–I4": 2.46}, "bader_charge_e": 0.12, "bader_charges_e": {"Si1": 1.65, "H2": -0.59, "H3": -0.52, "I4": -0.42}, "work_function_eV": {"the_layer_alone": 5.57, "with_it": 5.43}, "wavenumbers_cm-1": "28 52 74 194 229 393 496 672 710 1405 1554 2177", "to_the_nearest_spectators_Å": ["H3–Cl(l) 2.61", "H2–Cl(l) 2.96", "Si1–Cl(l) 3.33"], "structure_Å": "Si1 0.00 0.00 1.78; H2 -0.86 -1.07 2.34; H3 -1.07 1.13 1.39; I4 0.96 1.21 3.69; Si(s) 0.70 -0.61 -0.37; Ni(s) -0.83 1.13 -0.21; Cl(l) -1.68 3.57 2.09; Cl(l) -3.12 -2.96 2.06; Cl(l) 1.93 -2.72 1.86"}, "run_times": ["a search for a fragment's layers with the learned potential PET-MAD (106 atoms): 2,197 s on 16 vCPUs (AMD EPYC).", "anneals by molecular dynamics, and relaxations with a learned potential, and not DFT (98 atoms): 112 s on one shared H100.", "relaxations with a learned potential, and not DFT, 2 runs (98 to 102 atoms): 1 s each on one shared H100.", "rev-vdW-DF2 relaxation of a slab in our DFT code, 10 runs (98 to 102 atoms): 70 to 210 s each on 16 vCPUs (AMD EPYC, Intel Xeon).", "rev-vdW-DF2 single point on a slab in our DFT code, with a search for lower electronic states, 3 runs (98 to 102 atoms): 60 to 471 s each on 16 vCPUs (AMD EPYC, Intel Xeon).", "a search for a fragment's poses with the learned potential PET-MAD (94 atoms): 169 s on 16 vCPUs (AMD EPYC).", "a search for a fragment's poses among spectators with the learned potential PET-MAD (102 atoms): 431 s on 16 vCPUs (Intel Xeon).", "r²SCAN+rVV10 single point on a slab in our DFT code, with a search for lower electronic states, 2 runs (98 to 102 atoms): 183 to 278 s each on 16 vCPUs (AMD EPYC).", "optB88-vdW single point on a slab in our DFT code, with a search for lower electronic states, 2 runs (98 to 102 atoms): 59 to 86 s each on 16 vCPUs (AMD EPYC).", "RPBE single point on a slab in our DFT code, with a search for lower electronic states, 2 runs (98 to 102 atoms): 53 to 118 s each on 16 vCPUs (AMD EPYC).", "rev-vdW-DF2 force constants of an adsorbate by finite differences in our DFT code (102 atoms): 494 s on 16 vCPUs (Intel Xeon)."]}